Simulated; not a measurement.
{"formula": "HPTeO5", "space_group": "P-1", "property": "electric field gradients and quadrupole couplings", "method": {"name": "r²SCAN", "program": "dft", "known_error": "In our tests on 74 crystals, 83 quadrupole couplings of various elements lay typically 10% from the measured ones, and within 25% four times in five, though small ones can be far off."}, "notes": ["The gradients are for atoms at rest. Vzz is the tensor's principal value of largest size. A coupling is the size of eQVzz/h, for the isotope's tabulated quadrupole moment Q (Stone, IAEA, INDC(NDS)-0833, 2021). A site's number counts its element's sites in the structure's order.", "Spin–orbit coupling is left out, which can move the gradients at and beside Te. In our tests it moved some heavy elements' by next to nothing, and Bi's in Bi₂Se₃ by over half.", "Our tests had no ²H. Where water or a CH₃, NH₃ or NH₄ group turns, a measured coupling is an average, and can be far smaller.", "The remaining notes are on the crystal's structure and ground state.", "The gap in r²SCAN is typically 20 to 30% too narrow, by our tests.", "With spin–orbit coupling a gap in r²SCAN is usually too narrow, so it needn't be nearer the real one than the gap without."], "values": {"sites": {"H": {"Vzz_1e21_V_per_m2": 3.39, "asymmetry": 0.13, "isotope": "2H", "quadrupole_coupling_size_MHz": 0.234, "highest_NQR_line_MHz": 0.184}, "P": {"Vzz_1e21_V_per_m2": 1.18, "asymmetry": 0.47}, "Te1": {"Vzz_1e21_V_per_m2": 8.07, "asymmetry": 0.72}, "Te2": {"Vzz_1e21_V_per_m2": 11.5, "asymmetry": 0.76}, "O1": {"Vzz_1e21_V_per_m2": -12.8, "asymmetry": 0.24, "Vzz_axis": "at 84° to the line to its nearest atom, an H", "isotope": "17O", "quadrupole_coupling_size_MHz": 7.92, "highest_NQR_line_MHz": 2.35}, "O2": {"Vzz_1e21_V_per_m2": 10.8, "asymmetry": 0.33, "Vzz_axis": "at 16° to its shortest bond (to P)", "isotope": "17O", "quadrupole_coupling_size_MHz": 6.71, "highest_NQR_line_MHz": 1.97}, "O3": {"Vzz_1e21_V_per_m2": 9.91, "asymmetry": 0.64, "Vzz_axis": "at 17° to its shortest bond (to P)", "isotope": "17O", "quadrupole_coupling_size_MHz": 6.14, "highest_NQR_line_MHz": 1.72}, "O4": {"Vzz_1e21_V_per_m2": 10.8, "asymmetry": 0.39, "Vzz_axis": "at 16° to its shortest bond (to P)", "isotope": "17O", "quadrupole_coupling_size_MHz": 6.69, "highest_NQR_line_MHz": 1.95}, "O5": {"Vzz_1e21_V_per_m2": 10.3, "asymmetry": 0.33, "Vzz_axis": "at 17° to its shortest bond (to P)", "isotope": "17O", "quadrupole_coupling_size_MHz": 6.35, "highest_NQR_line_MHz": 1.87}}}, "structure": {"cell": {"a": 5.407, "b": 5.437, "c": 7.773, "alpha": 106.03, "beta": 107.14, "gamma": 96.37}, "sites": [["H", "2i", 0.1546, 0.5209, 0.1879], ["P", "2i", 0.4024, 0.0808, 0.7409], ["Te", "1a", 0, 0, 0], ["Te", "1h", 0.5, 0.5, 0.5], ["O", "2i", 0.15, 0.3723, 0.2371], ["O", "2i", 0.265, 0.1716, 0.8878], ["O", "2i", 0.2916, 0.8233, 0.1591], ["O", "2i", 0.3162, 0.2048, 0.5831], ["O", "2i", 0.3298, 0.7815, 0.6575]], "relaxed_in": "r²SCAN", "starting_structure": "a calculated one from the Alexandria database"}, "ground_state": {"method": "r²SCAN", "program": "dft", "energy_above_hull_meV_per_atom": 107, "magnetic_order": "none"}, "notes_on_the_results": {"notes": ["By Löwdin's projections, O1's p orbital along the axis of Vzz holds 1.90 electrons, and the two across it 1.56 each on average; O2's p orbital along the axis of Vzz holds 1.51 electrons, and the two across it 1.79 each on average; O4's p orbital along the axis of Vzz holds 1.51 electrons, and the two across it 1.79 each on average. These counts move charge from anions to cations, so they compare only between sites with like neighbours, and to about 0.03 electron. In our tests such counts followed large changes of a gradient, but not always those of about 10%."]}, "run_times": {"this_property": ["r²SCAN single point with electric field gradients (16 atoms, 225 k-points): 11 s on 16 vCPUs (Intel Xeon).", "r²SCAN single point (16 atoms, 225 k-points): 12 s on 16 vCPUs (Intel Xeon).", "Together these used 6.1 vCPU-minutes."]}}